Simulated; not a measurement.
{"formula": "Tl2PuGeSe4", "space_group": "P2/m", "property": "relaxed structure and formation energy", "method": {"name": "r²SCAN+rVV10", "program": "dft", "known_error": "On compounds of Pa to Cm in our tests, with or without rVV10, it missed over 50 measured formation enthalpies by 0.07 to 0.08 eV per atom and 147 volumes by 2.2% on average."}, "notes": ["A learned potential took the relaxation's first steps, and DFT finished it. No distortion of lower symmetry was looked for, except any that an order of spins or orbitals brings, so the crystal may be unstable against one.", "The values with spin–orbit coupling rest on a further run, with no atom moved and the spins started along c. All the others leave it out. With Pa to Cm we haven't tested the coupling's effect on the formation energy against measurement, and it can differ much between functionals and between programs.", "The hull is built from a list of measured and predicted phases of these elements, in the same method. Most of those were relaxed by a learned potential and then loosely by DFT, which in a few left the potential's cell as it was.", "In our tests the cohesive energies of Th to Cm missed by up to 1 eV per atom.", "Without spin–orbit coupling, which lowers free atoms of Tl, Pb, Bi and Po, the cohesive energy is too high.", "The density takes Pu's mass number as 244.", "A label such as Tl1 counts that element's sites, in the structure's order.", "Our list of phases has no other structure of this formula, so none was compared.", "A partly filled 5f shell has several states in r²SCAN, and a calculation can end in one that is up to 0.1 eV per atom above the lowest, with another gap and another ranking of the magnetic orders.", "The moments on plutonium are the spins alone, without the orbital moment, which opposes the spin and is usually as large or larger. The real moments on plutonium, and their order, may be quite different, or they may vanish. With five 5f electrons plutonium's real moment is about 1 μB at most, and with six it is zero, so a larger spin here doesn't mean a larger real moment.", "Plutonium has no stable isotope, so this crystal is radioactive.", "r²SCAN+rVV10 can choose the wrong magnetic order, or give one to a crystal that really has none."], "values": {"formation_energy_eV_per_atom": -0.825, "energy_above_hull_meV_per_atom": 72, "cohesive_energy_eV_per_atom": 3.74, "band_gap_eV": 0.19, "gap_is_direct": false, "least_direct_gap_eV": 0.22, "density_g_per_cm3": 7.78, "volume_Å3_per_atom": 27.78, "magnetic_order": "antiferromagnetic", "kind_of_order_is_decided_in_this_method": true, "net_moment_μB_per_formula_unit": 0.0, "formation_energy_with_spin_orbit_eV_per_atom": -0.798, "band_gap_with_spin_orbit_eV": 0.19, "dimensions_of_bonding": 3, "is_polar": false, "nearest_neighbours_Å": {"Pu–Se": 2.79, "Ge–Se": 2.81, "Tl–Se": 3.26}, "neighbours": {"Tl1": "6 Se (2 at 3.26 and 4 at 3.27 Å) [TlSe₆ octahedron, angles 78 to 102°]", "Tl2": "6 Se (4 at 3.26 and 2 at 3.28 Å) [TlSe₆ octahedron, angles 79 to 101°]", "Pu": "6 Se (2 at 2.79 and 4 at 2.85 Å) [PuSe₆ octahedron, angles 86 to 94°]", "Ge": "6 Se (2 at 2.81 and 4 at 2.84 Å) [GeSe₆ octahedron, angles 86 to 94°]", "Se1": "1 Ge at 2.81 Å, 2 Pu at 2.85 Å and 3 Tl at 3.26 Å", "Se2": "1 Pu at 2.79 Å, 2 Ge at 2.84 Å and 3 Tl (2 at 3.27 and 1 at 3.28 Å)"}, "lowest_mixture_of_other_formulas": [{"formula": "Tl3GeSe3", "space_group": "P-1", "share_of_atoms": 0.438, "formation_energy_eV_per_atom": -0.448, "structure_is_by_analogy": true}, {"formula": "Pu2Se3", "space_group": "Pnma", "share_of_atoms": 0.312, "formation_energy_eV_per_atom": -1.929, "structure_is_from": "the Materials Project"}, {"formula": "TlGeSe2", "space_group": "Pnma", "share_of_atoms": 0.25, "formation_energy_eV_per_atom": -0.393, "structure_is_from": "OQMD"}], "energy_above_that_mixture_meV_per_atom": 72}, "structure": {"cell": {"a": 7.157, "b": 4.154, "c": 7.835, "beta": 107.44}, "sites": [["Tl", "1a", 0, 0, 0], ["Tl", "1e", 0.5, 0.5, 0], ["Pu", "1f", 0, 0.5, 0.5], ["Ge", "1g", 0.5, 0, 0.5], ["Se", "2m", 0.2365, 0, 0.7039], ["Se", "2n", 0.2634, 0.5, 0.2993]], "relaxed_in": "r²SCAN+rVV10", "before_relaxation": {"source": "a calculated one from the Alexandria database", "space_group": "P2/m", "cell": {"a": 7.263, "b": 4.186, "c": 7.919, "beta": 107.29}, "sites": [["Tl", "1a", 0, 0, 0], ["Tl", "1e", 0.5, 0.5, 0], ["Pu", "1f", 0, 0.5, 0.5], ["Ge", "1g", 0.5, 0, 0.5], ["Se", "2m", 0.233, 0, 0.6996], ["Se", "2n", 0.264, 0.5, 0.3028]]}}, "notes_on_the_results": {"notes": ["Through its 6 Se, Tl1 shares edges with 6 Tl, 4 Pu and 2 Ge, and corners with 6 Ge. Through its 6 Se, Tl2 shares edges with 6 Tl, 2 Pu and 4 Ge, and corners with 6 Pu. Through its 6 Se, Pu shares edges with 6 Tl, 2 Pu and 4 Ge, and corners with 6 Tl. Through its 6 Se, Ge shares edges with 6 Tl, 4 Pu and 2 Ge, and corners with 6 Tl.", "The formation energy is relative to hcp Tl, distorted δ-Pu (not its usual form, antiferromagnetic in r²SCAN+rVV10, unlike the real metal), diamond Ge and trigonal Se.", "Its gap is called direct or indirect in the zone of the magnetic cell, which is twice as large as the crystal's primitive cell and folds its bands. r²SCAN puts the filled 5f levels of plutonium too high and the empty ones too low, so the real gap may be much wider than r²SCAN's.", "Spin–orbit coupling changes the gap by at most a third, and on average narrows the direct gaps by under a third of the least one, so the bands are taken not to be inverted by it."]}, "run_times": {"relaxation_and_ground_state": ["The learned potential PET-OMat, first guess at the structure, which DFT may not use (8 atoms): 13 s on 4 vCPUs (Intel Xeon).", "r²SCAN+rVV10 single point (8 atoms, 48 k-points, spin-polarised): 98 s on 4 vCPUs (Intel Xeon).", "r²SCAN+rVV10 single point, 14 runs (spin-polarised): from 51 s (8 atoms, 240 k-points, light settings) to 19 min (16 atoms, 120 k-points, light settings) on 16 vCPUs (Intel Xeon), summing to 40 min.", "r²SCAN+rVV10 relaxation, 6 runs (spin-polarised): from 88 s (16 atoms, 96 k-points, 2 steps) to 12 min (16 atoms, 48 k-points, 7 steps) on 16 vCPUs (Intel Xeon), summing to 32 min.", "r²SCAN+rVV10 relaxation (16 atoms, 96 k-points, spin-polarised, 2 steps): 4.9 min on 32 vCPUs (Intel Xeon).", "r²SCAN+rVV10 single point with band energies, 3 runs (16 atoms, spin-polarised): from 49 s (96 k-points, bands at 33 k-points) to 2.0 min (96 k-points, bands at 122 k-points) on 16 vCPUs, summing to 4.1 min.", "r²SCAN+rVV10+SOC single point with band energies, 2 runs (16 atoms, 30 k-points): 8.5 min (bands at 11 k-points) and 32 min (with a search for the band edges over many further k-points) on 16 vCPUs (Intel Xeon).", "Together these used 34 vCPU-hours."]}}